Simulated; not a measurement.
{"step": "MoCl4* + SiH3* → MoCl3* + SiH3Cl*", "face": "Mo(321)", "about": "Part of a network of reactions for the thermal atomic layer deposition of Mo on itself. The slab was cut from the crystal at rev-vdW-DF2's lattice (a = 3.149 Å), and is 8.2 Å thick, with its lowest 45% of atoms held. It has narrow (110) terraces, between close-packed steps. In rev-vdW-DF2's tests of this slab with Cl, CO and an adatom, a finer k-mesh than the energies' moved an energy of adsorption by up to 0.02 eV (0.9%), a wider cell (where the site was the same) by 0.010 eV (0.5%), and more held layers by 0.007 eV (0.4%), where the percentages are of those energies' mean size.", "method": "Plane-wave PAW DFT in our DFT code. rev-vdW-DF2 made the structures and vibrations, from starts that learned potentials proposed, and r²SCAN+rVV10, optB88-vdW and RPBE are single points on those structures. optB88-vdW is close kin to rev-vdW-DF2, so their agreement shows little, and RPBE has no dispersion, so it binds large fragments too weakly. A star marks what is adsorbed. Each fragment is alone in its cell on a clean face, where a film that grows is crowded and rough. Energies are electronic, with no zero-point energy unless they say so. The slab is Mo66, with its lowest 30 atoms held, in a cell of 1.11 nm² by 25 Å, with a dipole correction. Its k-mesh is 2×2 shifted for structures and 3×3 for energies, which are extrapolated from a Gaussian smearing of 0.2 eV. Each energy had a search for lower electronic states. rev-vdW-DF2's also tested for a magnet, and the other methods have spin only where it found one. Reactants and products are each at their lowest found, and apart, from runs that aren't among those timed here. For a metal complex that any cycle doses, a whole silane, H2, O2, O3 and N2O, that is only among the forms in which it lands from the gas.", "search": "The learned potential PET-MAD began 36 scans and 80 guesses with the bonds half made, and refined the lowest.", "known_errors": ["Against 9 binding energies of H, O and small molecules on Ru, Rh and Ir, derived from measurements, the mean absolute error was 0.33 eV (29% of the mean size) in rev-vdW-DF2, 0.49 (43%) in r²SCAN+rVV10, 0.33 (29%) in optB88-vdW and 0.29 (25%) in RPBE. In rev-vdW-DF2, all of them were too strong. RPBE's error is mostly that of NH₃ and two alkanes, which it binds too weakly or not at all. In rev-vdW-DF2, 7 differences between them of over 0.2 eV (0.61 on average) were 25% off, and 100% had the right sign. So rev-vdW-DF2 missed our pass mark (0.2 eV and 25%, with differences under 50% off and 85% right in sign). Trends between faces are barely tested. No measured case had a halogen, a precursor or a large ligand, or was on Mo or a compound.", "In all 26 whole reactions that were checked against tabulated enthalpies (of metal halides, carbonyls and RuO₄), all four methods put the way from the gaseous precursor to the film too far uphill, by a mean 1.6 to 1.9 eV a molecule (47% to 57% of the mean size). Their spread doesn't show this error, and how it's shared among the steps is unknown.", "A random 162 steps were searched again on PET-MAD alone, about three times as hard and from another seed. In rev-vdW-DF2 its top was over 0.1 eV lower (about 14% of a typical barrier) in 24, and that much higher in 11. Only 10 of the lower ones were converged saddles that lead to the products, and those were at most 0.5 eV lower.", "As a test of the program alone, VASP made r²SCAN+rVV10 single points on the same structures for 1099 steps of smaller fragments without spin. Its barriers differed from our DFT code's by a mean 0.004 eV (0.6% of their mean size), and by at most 0.03."], "outcome": "Its barrier is unknown, which doesn't show that the step is slow. The search with the potential found no path from these reactants to these products.", "notes": ["MoCl3* has no energy, as it relaxed to MoCl* + 2 Cl*."], "run_times": ["a search for a fragment's poses with the learned potential PET-MAD (71 atoms): 884 s on 16 vCPUs (AMD EPYC).", "a search for a step's saddles with the learned potential PET-MAD (75 atoms): 976 s on 16 vCPUs (AMD EPYC)."]}